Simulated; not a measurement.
{"formula": "MnFe3O5", "space_group": "Cmcm", "property": "relaxed structure and formation energy", "method": {"name": "r²SCAN+U (U = 1.7 eV on Mn and 2.5 eV on Fe)", "program": "dft", "known_error": "On oxides and halides with a U in our tests, it missed measured formation enthalpies by 0.03 eV per atom and volumes by 1% on average. Its competing phases and elements may have used any of our builds. Put on one zero, their energies agreed within 0.13 meV per atom in nine of ten, but about one magnetic run in fifty ended in another state."}, "notes": ["A learned potential took the relaxation's first steps, and DFT finished it. No distortion of lower symmetry was looked for, except any that an order of spins or orbitals brings, so the crystal may be unstable against one.", "The hull is built from a list of measured and predicted phases of these elements, in the same method. Most of those were relaxed by a learned potential and then loosely by DFT, which in a few left the potential's cell as it was.", "The energies of the metals with a U, and of O₂, F₂ and Cl₂, each have a shift that is fitted to measured formation enthalpies.", "A label such as Fe1 counts that element's sites, in the structure's order.", "The formation energy is relative to Mn's fitted energy, Fe's fitted energy and O₂'s fitted energy.", "Our list of phases has no other structure of this formula, so none was compared.", "Its gap is called direct or indirect in the zone of the magnetic cell, which is twice as large as the crystal's primitive cell and folds its bands.", "In our tests on oxides, the gap in r²SCAN with a U missed measured ones by 0.5 eV on average, and was about as often too wide as too narrow.", "r²SCAN+U can choose the wrong magnetic order, or give one to a crystal that really has none."], "caution": "Some of these results are doubtful; see the notes after them.", "values": {"formation_energy_eV_per_atom": -1.689, "energy_above_hull_meV_per_atom": 52, "band_gap_eV": 1.26, "gap_is_direct": true, "least_direct_gap_eV": 1.26, "density_g_per_cm3": 5.45, "volume_Å3_per_atom": 10.24, "magnetic_order": "antiferromagnetic", "kind_of_order_is_decided_in_this_method": false, "net_moment_μB_per_formula_unit": 0.0, "dimensions_of_bonding": 3, "is_polar": false, "nearest_neighbours_Å": {"Fe–O": 1.96, "Mn–O": 2.13}, "neighbours": {"Mn": "8 O (2 at 2.13, 4 at 2.30 and 2 at 2.89 Å) [1 more O at 3.43 Å]", "Fe1": "6 O (2 at 2.02 and 4 at 2.18 Å) [FeO₆ octahedron, angles 85 to 95°]", "Fe2": "6 O at 1.96 to 2.20 Å [FeO₆ octahedron, uneven bonds, angles 81 to 100°]", "O1": "2 Fe at 1.96 Å and 2 Mn at 2.13 Å", "O2": "3 Fe (1 at 2.02 and 2 at 2.06 Å) and 2 Mn at 2.30 Å", "O3": "5 Fe (2 at 2.02, 2 at 2.18 and 1 at 2.20 Å) and 1 Mn at 2.89 Å"}, "shortest_distances_of_other_pairs_Å": {"Mn–Mn": 2.95, "Fe–Fe": 2.95, "Mn–Fe": 3.04}, "lowest_mixture_of_other_formulas": [{"formula": "MnFe2O4", "space_group": "Fd-3m", "share_of_atoms": 0.778, "formation_energy_eV_per_atom": -1.826}, {"formula": "Fe3O4", "space_group": "Imma", "share_of_atoms": 0.194, "formation_energy_eV_per_atom": -1.65, "structure_is_from": "the Materials Project"}, {"formula": "Fe", "share_of_atoms": 0.028}], "energy_above_that_mixture_meV_per_atom": 52}, "structure": {"cell": {"a": 2.947, "b": 9.951, "c": 12.567}, "sites": [["Mn", "4c", 0, 0.4868, 0.25], ["Fe", "4a", 0, 0, 0], ["Fe", "8f", 0, 0.2622, 0.6127], ["O", "4c", 0, 0.8319, 0.25], ["O", "8f", 0, 0.0983, 0.1411], ["O", "8f", 0, 0.3501, 0.0475]], "relaxed_in": "r²SCAN+U (U = 1.7 eV on Mn and 2.5 eV on Fe)", "before_relaxation": {"source": "a calculated one from the Open Quantum Materials Database", "space_group": "Cmcm", "cell": {"a": 2.943, "b": 9.947, "c": 12.568}, "sites": [["Mn", "4c", 0, 0.4842, 0.25], ["Fe", "4a", 0, 0, 0], ["Fe", "8f", 0, 0.2639, 0.6118], ["O", "4c", 0, 0.8252, 0.25], ["O", "8f", 0, 0.0983, 0.1418], ["O", "8f", 0, 0.351, 0.0472]]}}, "notes_on_the_results": {"notes": ["Through its 8 O, Mn shares faces with 2 Mn, edges with 10 Fe, and corners with 6 Fe. Through its 6 O, Fe1 shares edges with 4 Mn and 8 Fe, and corners with 4 Fe (Fe–O–Fe 169°). Through its 6 O, Fe2 shares edges with 3 Mn and 7 Fe, and corners with 3 Mn and 3 Fe (Fe–O–Fe 123 to 169°).", "The lowest calculated mixture of competing phases rests on the fitted energy of Fe, with which that metal's compounds are usually off by 0.1 eV for each of its atoms, and seldom by over 0.3. Alloys and other metal-rich compounds of Fe are left out in r²SCAN+U, and one of them might lower the mixture.", "The magnetic order is undecided, since the lowest states are too close to rank with confidence.", "The gap depends on the order: in r²SCAN+U and on the same k-points, another state, with a net moment of 1.0 μB per formula unit, has a gap that is 0.69 eV narrower.", "In its magnetic order, a distortion strains the crystal by up to 0.3% and shifts atoms by up to 0.04 Å, which is averaged out in the structure that is given. Before that averaging, Mn has 8 O (6 at 2.10 to 2.34 and 2 at 2.89 Å).", "Occupations of the d shells' natural orbitals, out of 1 for each spin, with U = 2.5 eV on Fe and 1.7 eV on Mn: Mn, majority 0.99 × 4, 0.98 and minority 0.10, 0.07, 0.05, 0.04 × 2; Fe1, majority 1.00 × 3, 0.99, 0.98 and minority 0.93, 0.16, 0.10, 0.05, 0.04; Fe2, majority 1.00 × 3, 0.99 × 2 and minority 0.27, 0.26, 0.11, 0.10, 0.09.", "The electrons with a U may settle in several states, and this is the lowest that a search found in this cell."]}, "run_times": {"relaxation_and_ground_state": ["r²SCAN+U single point, 21 runs (spin-polarised): from 18 s (18 atoms, 54 k-points) to 2.1 min (18 atoms, 324 k-points) on 4 vCPUs, summing to 14 min.", "r²SCAN+U single point (18 atoms, 54 k-points, spin-polarised): 4 s on one H100 GPU.", "r²SCAN+U single point, 43 runs (spin-polarised): from 8 s (18 atoms, 120 k-points, light settings) to 90 s (36 atoms, 162 k-points) on 16 vCPUs, summing to 12 min.", "r²SCAN+U search for the lowest filling of the orbitals, 3 runs (spin-polarised, light settings): from 19 s (36 atoms, 10 k-points) to 2.1 min (18 atoms, 18 k-points) on 4 vCPUs (AMD EPYC 9R45), summing to 4.3 min.", "r²SCAN+U relaxation (18 atoms, 120 k-points, spin-polarised, 7 steps): 5 s on one H100 GPU.", "r²SCAN+U relaxation, 2 runs (18 atoms, 120 k-points, spin-polarised): 17 s (7 steps) and 35 s (8 steps) on 16 vCPUs (AMD EPYC).", "r²SCAN+U relaxation (36 atoms, 24 k-points, spin-polarised, 7 steps): 2.2 min on 4 vCPUs (Intel Xeon 6975P-C).", "r²SCAN+U single point with band energies, 2 runs (36 atoms, 162 k-points, spin-polarised): 30 s (bands at 28 k-points) and 2.7 min (bands at 79 k-points) on 16 vCPUs.", "r²SCAN+U single point with band energies (36 atoms, 162 k-points, bands at 15 k-points, spin-polarised): 7.0 min on 4 vCPUs (AMD EPYC 7R43).", "Together these used 6.1 vCPU-hours and 9 s of an H100."]}}